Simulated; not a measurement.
{"material": "amorphous Ge₃₀S₂₈Te₂₆Se₁₆", "family": "selector and phase-change alloys", "design": {"base": "Te", "second": "Se", "second_percent": 16, "third": "Ge", "third_percent": 30, "fourth": "S", "fourth_percent": 28}, "nominal_atomic_percent": {"Ge": 30.0, "S": 28.0, "Se": 16.0, "Te": 26.0}, "method": "A learned potential (a NEP) cooled 6 melts of about 100 atoms (starting temperature 1200 K) at 0.7 K/ps, under 0.3 GPa, and another, PET-MAD, annealed them. r²SCAN+rVV10 then relaxed each glass's atoms and volume at 0 K. The melts were cooled under a load, which was chosen to bring six trial glasses near their measured densities. So fast a quench leaves more disorder than a real glass has, and the composition may really crystallise or unmix. VASP then calculated the cells in r²SCAN+rVV10 at one k-point, without spin. A cell counts as relaxed if no force is over 0.15 eV/Å. A learned potential proposes how the ions follow a strain or a field, and directions in which it slides are pinned. That can leave one cell's modulus a fifth too high. The moduli are Voigt's averages, an upper bound. Neighbours are counted within 0.4 Å of the sum of their covalent radii but not across four-membered rings, and their means are over the atoms. The mean bond length averages each kind of bond's median. The formation energy is from the elements' crystals and molecules, whose runs had their own cutoff and k-meshes, with no correction. The electrons' responses are plain r²SCAN's. The spectrum is of independent electrons on a finer mesh, with the empty bands raised by HSE06's shift. Tauc's line is fitted where α is 100,000 to 400,000 per cm. The index is at 1550 nm, from that spectrum alone. The index leaves out the defects' absorption, below the Tauc gap or under 0.25 eV in r²SCAN. A nearly gapless cell's index can be a fifth from the others'.", "check_against_measurements": {"summary": "Against measurements on chalcogenide films and glasses, this method's mean error, and its root-mean-square error in a change, were: density 3% low and 4% (32 cases, and 1 with no value); Young's modulus 14% low and 20% (32 cases); index 7% high and 11% (18 cases); dielectric constant κ 4% high and 24% (8 cases, and 2 with no value); Tauc gap 22% low and 29% (27 cases). Over amorphous materials of all sorts, they were 1% high and 2% for 50 bond lengths, and 1% high and 13% for 53 coordination numbers. Between like materials the Tauc gap did no better than predicting no change. There were too few cases to judge dielectric constant κ. No formation energy or thermal conductivity was compared.", "properties": {"density": {"bar": "met", "least_change_taken_as_resolved": "10%"}, "Young's modulus": {"bar": "missed, with an error in a change of 20%, against a bar of 13% and 44% for predicting no change", "least_change_taken_as_resolved": "22%"}, "refractive index": {"bar": "missed, with an error in a change of 11%, against a bar of 3.5% and 22% for predicting no change", "least_change_taken_as_resolved": "13%"}, "mean bond length": {"bar": "missed, with an error in a change of 2.7% among films, against a bar of 2% and 22% for predicting no change", "least_change_taken_as_resolved": "4%"}, "mean coordination number": {"bar": "missed, with an error in a change of 13% (15% among films), against a bar of 10% and 69% for predicting no change", "least_change_taken_as_resolved": "17%"}}, "failed": {"Tauc gap, between like materials": "an error in a change of 29%, against a bar of 9% and 24% for predicting no change"}}, "remarks": ["Tauc's line is fitted to the cells' mean r²SCAN spectrum of independent electrons, raised by that much, where α is 100,000 to 400,000 cm⁻¹."], "density_g_per_cm3": {"mean": 4.107, "standard_error": 0.03, "cells": 6}, "youngs_modulus_gpa": {"mean": 17.938, "standard_error": 1.828, "cells": 6}, "refractive_index": {"mean": 2.752, "standard_error": 0.035, "cells": 4}, "static_dielectric_constant": {"mean": 10.872, "standard_error": 0.496, "cells": 3}, "tauc_gap_ev": {"mean": 1.174, "standard_error": 0.061, "cells": 4}, "mean_coordination": {"mean": 2.61, "standard_error": 0.009, "cells": 6}, "mean_bond_length_angstrom": {"mean": 2.415, "standard_error": 0.002, "cells": 6}, "formation_energy_ev_per_atom": {"mean": -0.146, "standard_error": 0.004, "cells": 6}, "reuss_lower_bound_on_youngs_modulus_gpa": 14.666, "neighbours": {"Ge": {"Ge": {"number": 0.078, "median_distance_angstrom": 2.463}, "S": {"number": 1.844, "median_distance_angstrom": 2.244}, "Se": {"number": 1.044, "median_distance_angstrom": 2.381}, "Te": {"number": 0.894, "median_distance_angstrom": 2.619}}, "S": {"Ge": {"number": 1.976, "median_distance_angstrom": 2.244}, "Te": {"number": 0.03, "median_distance_angstrom": 2.441}}, "Se": {"Ge": {"number": 1.958, "median_distance_angstrom": 2.381}, "Se": {"number": 0.021, "median_distance_angstrom": 2.333}, "Te": {"number": 0.062, "median_distance_angstrom": 2.542}}, "Te": {"Ge": {"number": 1.032, "median_distance_angstrom": 2.619}, "S": {"number": 0.032, "median_distance_angstrom": 2.441}, "Se": {"number": 0.038, "median_distance_angstrom": 2.542}, "Te": {"number": 1.064, "median_distance_angstrom": 2.764}}}, "spectrum": {"note": "Near and below the gap it includes the defect states that so fast a quench leaves.", "photon_energy_ev": [0.2, 0.7, 1.2, 1.7, 2.2, 2.7, 3.2, 3.7, 4.2], "epsilon_2": [0.0, 0.0, 0.2, 1.501, 3.818, 5.506, 6.424, 6.617, 6.617]}, "notes_on_the_results": {"remarks": ["Cell 2 gave no response to a field. The electrons didn't reach self-consistency.", "HSE06's highest filled and lowest empty levels at Γ, which may be a defect's, lie 1.02, 0.98, 1.51, 1.20 eV apart in the cells. It puts the six levels on each side of the gap 0.48 eV further apart, on average, than r²SCAN does.", "The cells' own indices are 2.690, 2.838, 2.778, 2.698, and those cells' mean density is 4.117 g/cm³."]}, "run_times": ["melt and quench on a learned NEP in LAMMPS, and an anneal on PET-MAD-S 1.6, 6 runs (100 atoms): 1,088 to 1,120 s each on 4 vCPUs (AMD EPYC).", "r²SCAN+rVV10 relaxation in VASP, 6 runs (100 atoms): 796 to 1,844 s each on 16 vCPUs (AMD EPYC, Intel Xeon).", "r²SCAN response to a field in VASP, 3 runs (100 atoms): 1,380 to 3,245 s each on 16 vCPUs (AMD EPYC, Intel Xeon).", "r²SCAN+rVV10 force constants in VASP, 3 runs (100 atoms): 660 to 871 s each on 16 vCPUs (AMD EPYC, Intel Xeon).", "r²SCAN+rVV10 elastic constants in VASP, 6 runs (100 atoms): 1,199 to 1,787 s each on 16 vCPUs (AMD EPYC, Intel Xeon).", "HSE06 levels in VASP, 4 runs (100 atoms): 194 to 232 s each on 16 vCPUs (AMD EPYC, Intel Xeon).", "r²SCAN optical spectrum in VASP, 4 runs (100 atoms): 461 to 1,693 s each on 16 vCPUs (AMD EPYC, Intel Xeon).", "r²SCAN response to a field in VASP, with no result: 7,849 s on 16 vCPUs (AMD EPYC)."]}